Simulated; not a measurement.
{"formula": "Ti", "space_group": "P6_3/mmc", "property": "relaxed structure and ground state", "method": {"name": "OFR2", "program": "VASP 6.6.1", "in_general": "The crystal is relaxed with density functional theory in VASP, a plane-wave PAW code, using OFR2, a meta-GGA functional that takes the density's Laplacian in place of the orbitals' kinetic energy, with spin. DFT starts from a learned potential's guess (PET-MAD or PET-OMat) where that lies near the starting structure, and from the starting structure too where the guess goes far. A few collinear magnetic orders are tried wherever a moment survives, and the relaxation keeps the starting symmetry unless such an order lowers it. All this is at 0 K, for perfectly ordered crystals, without zero-point energy, spin–orbit coupling, a Hubbard U or long-range dispersion forces. VASP gives the energies, forces and stresses, and our own optimiser moves the atoms and the cell, with the stress corrected for the finite cutoff. In our tests 14 of 17 magnets with up to four atoms gave a result, for 4 to 38 core-hours each, and most larger ones hadn't after three hours on 16 CPUs. Its stress missed its energy's slope by enough to move the volumes of elemental H, Mn and Fe by 4 to 5%, and its forces on Zr were noisy by up to 0.08 eV/Å. Two elements that it doesn't take here converged in it to energies that seem too low by over 0.1 eV per atom, and a compound could do the same."}, "structure": {"cell": {"a": 2.917, "c": 4.619}, "sites": [["Ti", "2c", "1/3", "2/3", 0.25]], "relaxed_in": "OFR2", "starting_structure": "a measured one from the Crystallography Open Database", "before_relaxation": {"space_group": "P6_3/mmc", "cell": {"a": 2.95, "c": 4.686}, "sites": [["Ti", "2c", "1/3", "2/3", 0.25]]}}, "values": {"volume_Å3_per_atom": 17.02, "density_g_per_cm3": 4.67, "formation_energy_eV_per_atom": 0.0, "band_gap_eV": 0.0, "magnetic_order": "none"}, "measured": ["Measured at an unlisted temperature: a = 2.950 Å and c = 4.686 Å (Acta Geologica Sinica 87, 1275, 2013; COD 9017383). The relaxed volume is 3.6% smaller."], "notes_on_the_results": {"notes": ["Relaxed Ti: space group P6_3/mmc, 2 atoms in the primitive cell, 17.02 Å³ per atom, 4.67 g/cm³", "Neighbours: Ti has 12 Ti (6 at 2.86 and 6 at 2.92 Å) [anticuboctahedron].", "Formation energy: 0.000 eV per atom, from hcp Ti (space group P6_3/mmc).", "Magnetism: no moments. No lower state came from starting with parallel spins.", "Band gap (OFR2): none, so it is a metal. The density of states at the Fermi level, averaged over about 0.1 eV, is 0.86 per eV per atom."]}, "run_times": {"this_calculation": ["VASP, OFR2 single point, 3 runs (2 atoms, light settings): from 26 s (1,352 k-points) to 68 s (1,352 k-points, spin-polarised) on 4 vCPUs (AMD EPYC), summing to 2.2 min.", "The learned potential PET-OMat, finite-difference Hessian to precondition DFT's relaxation, 2 runs (2 atoms): 10 s each on 4 vCPUs.", "VASP, OFR2 relaxation (2 atoms, 1,764 k-points, 3 steps): 2.2 min on 4 vCPUs (AMD EPYC).", "VASP, OFR2 relaxation (2 atoms, 3,888 k-points, 3 steps): 75 s on 16 vCPUs (AMD EPYC).", "VASP, OFR2 single point with band energies (2 atoms, 1,764 k-points, bands at 259 k-points): 82 s on 4 vCPUs (AMD EPYC).", "Together these used 45 vCPU-minutes."]}}